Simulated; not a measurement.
{"property": "how strain changes a point defect's energies", "host": "fcc Cu", "formula": "Cu", "defect": "Ge on a site of Cu", "symbol": "Ge_Cu", "method": "Plane-wave PAW DFT, in a supercell of 108 sites with 6×6×6 k-points, Methfessel–Paxton smearing of 0.2 eV and the defect's own symmetry, at 0 K and without vibrations, dispersion or spin–orbit coupling. It started on that site and was rattled and relaxed, and no other site was searched. PBEsol relaxed the atoms to 0.005 eV/Å without strain, and to 0.01 at each strain of the series. r²SCAN and RPBE each moved the atoms again, without strain. Each method has its own lattice and elastic constants, and its cutoff's middle is 390 eV in PBEsol, 450 eV in r²SCAN and 390 eV in RPBE. Each relaxed cell was searched for lower electronic states of that symmetry. A strained one starts from the unstrained structure and magnetic order, so another form may come lower under strain. Dipoles come from the stress less the perfect supercell's, averaged over the defect's own symmetry.", "known_error": "On about 4×4×4 k-points the main method (PBEsol, or RPBE in Fe, Co and Ni) missed 63 measured volumes of solutes and vacancies in elemental metals by just over 25% of their mean size on average, with every clear sign right, which narrowly fails a mark that was set beforehand. It was worst in iron and for both vacancies that were checked, whose contractions came out about twice the measured ones. No compound was checked. The series' departures from straight lines depend on the k-mesh, and are unsure.", "definitions": "Strain and stress are positive in tension. The conventional cell's a lies along x and its b in the plane of x and y, and tensors are listed as xx, yy, zz, yz, xz and xy. The elastic dipole is minus the formation energy's slope in the strain, with the atoms' chemical potentials fixed. The relaxation volume is that energy's slope in the pressure, where 1 Å³ is 6.24 meV/GPa. It's the crystal's change of volume at a fixed number of sites. An atom's listed neighbours are only its nearest, and may leave out bonds that are over about a tenth longer. Under biaxial strain the crystal is a film on the named plane with a free face, and under uniaxial stress a bar along the named direction with free sides, both by linear elasticity.", "notes": [], "host_crystal": {"space_group": "Fm-3m", "a_b_c_Å": {"PBEsol": [3.563, 3.563, 3.563], "r²SCAN": [3.576, 3.576, 3.576], "RPBE": [3.673, 3.673, 3.673]}, "volume_per_atom_Å3": {"PBEsol": 11.31, "r²SCAN": 11.43, "RPBE": 12.39}, "bulk_modulus_GPa": {"PBEsol": 168, "r²SCAN": 163, "RPBE": 124}, "elastic_constants_in_PBEsol_GPa": {"C11": 210, "C12": 148, "C44": 93}}, "structure_in_PBEsol": {"point_group_within_0.04_Å": "m-3m", "in_words": "One Ge has 12 Cu at 2.54 Å, and lies on a site of Cu, which in the perfect crystal has 12 neighbours at a mean 2.52 Å.", "nearest_atoms_Å": ["Ge 0.00 0.00 0.00", "Cu 1.80 1.80 0.00", "Cu 1.80 0.00 1.80", "Cu 1.80 0.00 -1.80", "Cu -1.80 1.80 0.00", "Cu -1.80 -1.80 0.00", "Cu 0.00 -1.80 -1.80", "Cu -1.80 0.00 1.80", "Cu 0.00 1.80 1.80", "Cu 0.00 -1.80 1.80", "Cu 1.80 -1.80 0.00", "Cu -1.80 0.00 -1.80", "Cu 0.00 1.80 -1.80"]}, "Bader_charges_and_volumes_in_PBEsol": "Ge +0.09 e and 13.4 Å³", "elastic_dipole_eV": {"PBEsol": [3.7, 3.7, 3.7, 0.0, 0.0, 0.0], "r²SCAN": [3.7, 3.7, 3.7, 0.0, 0.0, 0.0], "RPBE": [2.9, 2.9, 2.9, 0.0, 0.0, 0.0]}, "relaxation_volume_Å3": {"PBEsol": 3.5, "r²SCAN": 3.7, "RPBE": 3.8}, "slopes_of_the_formation_energy": {"meV_per_%_of_biaxial_strain": {"(1 1 1)": {"PBEsol": -47, "r²SCAN": -48, "RPBE": -39}}, "meV_per_%_of_strain_under_uniaxial_stress": {"[1 0 0]": {"PBEsol": -6, "r²SCAN": -6, "RPBE": -6}}}, "agreement_of_the_methods": "Each of the defect's volumes and slopes has 3 methods. Of the 2 that aren't close to zero, they agree on every sign, and their range is a median 13% of the largest size.", "series_in_PBEsol": {"hydrostatic_pressure": {"volume_change_%": [-1.5, 0.0, 1.5], "pressure_GPa": [2.62, 0.0, -2.42], "defect": {"change_in_formation_energy_meV": [57, 0, -55], "mean_distance_from_Ge_to_its_12_nearest_Cu_Å": [2.531, 2.544, 2.557]}}, "biaxial_strain_on_(1 1 1)": {"strain_%": [-2.0, -1.0, 0.0, 1.0, 2.0], "stress_GPa": [-7.39, -3.45, 0.0, 3.0, 5.59], "volume_change_per_unit_strain": 1.28, "defect": {"change_in_formation_energy_meV": [81, 44, 0, -50, -107], "mean_distance_from_Ge_to_its_12_nearest_Cu_Å": [2.522, 2.533, 2.544, 2.555, 2.568]}}, "uniaxial_stress_along_[1 0 0]": {"strain_%": [-1.0, 0.0, 1.0], "stress_GPa": [-0.84, 0.0, 0.92], "volume_change_per_unit_strain": 0.17, "defect": {"change_in_formation_energy_meV": [2, 0, -10], "mean_distance_from_Ge_to_its_12_nearest_Cu_Å": [2.543, 2.544, 2.546]}}}, "run_times": ["PBEsol relaxation, in the DFT code (108 atoms): 43 s on 16 vCPUs (AMD EPYC).", "PBEsol relaxation and search for lower states of the perfect supercell, in the DFT code (108 atoms): 97 s on 16 vCPUs (AMD EPYC).", "PBEsol relaxation and search for lower states, in the DFT code (108 atoms): 184 s on 16 vCPUs (AMD EPYC).", "PBEsol relaxations and searches for lower states under strain of the perfect supercell, in the DFT code, 3 runs (108 atoms): 188 to 778 s each on 16 vCPUs (AMD EPYC).", "PBEsol relaxations and searches for lower states under strain, in the DFT code, 3 runs (108 atoms): 267 to 1,212 s each on 16 vCPUs (AMD EPYC).", "r²SCAN relaxation and search for lower states of the perfect supercell, in the DFT code (108 atoms): 186 s on 16 vCPUs (AMD EPYC).", "r²SCAN relaxation and search for lower states, in the DFT code (108 atoms): 292 s on 16 vCPUs (AMD EPYC).", "RPBE relaxation and search for lower states of the perfect supercell, in the DFT code (108 atoms): 114 s on 16 vCPUs (AMD EPYC).", "RPBE relaxation and search for lower states, in the DFT code (108 atoms): 229 s on 16 vCPUs (AMD EPYC)."]}